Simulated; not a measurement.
{"material": "amorphous SiO₂/largely crystalline HfO₂ with an oxide layer of 50% Ga and 50% Sn", "family": "dipole layers between amorphous silica and largely crystalline hafnia", "design": {"dopant": "Sn", "codopant": "Ga", "share": 50}, "added_cations_1e14_per_cm2": {"Ga": 3.63, "Sn": 3.63}, "method": "Learned potentials made this structure. NEP89 quenched the two films, and PET-MAD relaxed them, and then, with every mass set to 25 u, melted the middle of the stack at 5000 K, held it at 3200 K for 4.5 ps, cooled it to 1400 K in 9 ps and then to 100 K, and relaxed it. r²SCAN at 500 eV (PAW, Γ point, dipole correction) then relaxed it for up to 12 steps, towards 0.12 eV/Å. Atoms tagged 0 stayed where the potentials put them, and those tagged 2 moved as one body. The undoped stacks' and crystalline oxides' values were calculated beforehand in the DFT code, with the same PAW files. A threshold shift is the vacuum step of a blank, which is the same stack with a layer of HfO₂, less this stack's.", "check_against_measurements": "This method missed its check: for six elements, differences between mean shifts were 0.32 V off, where 0.25 was allowed and predicting no change gives 0.44. That supports a large change's direction, and not its size. The other quantities are unchecked. No measured shift was compared for Ga. No measured shift was compared for Sn.", "limits": "There is no silicon channel, gate metal or fixed charge, and the layer was put at the interface by hand. The potentials have no explicit long-range electrostatics. PET-MAD's energies favour large dipoles more than r²SCAN's do, so it probably exaggerates differences between layers. The slab's free faces can set its gap. The melt's height is fixed by an assumed volume for each oxide, which the added thickness mostly repeats.", "note": "This is one small glass. Its step scatters from glass to glass by 0.6 to 1.2 V, depending on the layer, so only the mean of many is a prediction. A state's shares are as the DFT code divides it among the atoms, and another division would give other shares.", "zero_of_the_shifts": "The blank only adds HfO₂ to HfO₂, which should shift nothing, yet its vacuum step lies 0.26 ± 0.05 V from that of the stack with no layer, for an unknown cause. So the zero of these shifts is unsure by about that much, and those from the blank were mostly more negative than the measured ones.", "threshold_shift_of_all_cells_V": {"mean": 0.035, "standard_error": 0.071, "cells": 122, "mean_from_the_stack_with_no_layer": 0.296}, "r2SCAN": {"vacuum_step_hafnia_less_silica_eV": -1.776, "slab_gap_eV": 3.163, "highest_filled_state_shares": {"Si": 0.03, "O": 0.96, "Hf": 0.0, "Ga": 0.0, "Sn": 0.0}, "lowest_empty_state_shares": {"Si": 0.03, "O": 0.56, "Hf": 0.06, "Ga": 0.06, "Sn": 0.3}, "threshold_shift_V": 0.236, "largest_force_left_eV_per_angstrom": 0.408, "dopants": {"Ga": {"effective_coordination_number": 4.02, "oxygen_bond_angstrom": 1.845, "share_of_its_oxygens_on_Si": 0.41, "share_of_its_oxygens_on_Hf": 0.47}, "Sn": {"effective_coordination_number": 5.48, "oxygen_bond_angstrom": 2.069, "share_of_its_oxygens_on_Si": 0.37, "share_of_its_oxygens_on_Hf": 0.53}}, "Si_O_Si_bridges": 42, "oxygens_on_one_Si": 12, "O_O_bonds": 0}, "structure_from_the_learned_potentials": {"cell_angstrom": [10.5, 10.5, 29.0], "elements": "Si O Si O O O O Si Si Si O Si Si O O O O O Si O O O Si Si O O Si O O Si Si O Si O O O O O Si O O Si O O O O O Si Si O O O O Si Si O O O O O O Si Si O O O O Si O Si O O O Hf Hf O Hf Hf O Hf Hf O O O O O O O O O Hf Hf Hf O O O O O O O Hf Hf Hf Hf O O O O Hf O O O Hf O O Hf O O O O O Hf O O O O O Hf O O O O Hf O Hf Hf Hf Hf O O O O O Hf O O O Ga Ga O O Sn Ga O Sn Sn Ga O Sn O O O O O O O", "tags": "1111100100001101100111010101011000010011100001010010110000011100101110112221112112112111112221111212111212121111121222121121221211121111121112211111111111111111111111", "positions_angstrom": [[6.338, 6.527, 9.763], [9.579, 9.617, 12.58], [1.949, 4.284, 10.562], [3.352, 0.814, 12.319], [6.916, 0.538, 9.183], [4.228, 0.771, 5.988], [3.615, 0.023, 8.342], [0.697, 6.78, 9.944], [8.544, 1.323, 6.104], [1.654, 8.799, 6.608], [7.317, 7.693, 6.085], [6.32, 3.353, 6.14], [6.414, 3.782, 11.479], [6.949, 2.815, 10.286], [10.498, 6.438, 8.529], [5.038, 3.295, 12.207], [6.407, 5.192, 10.651], [3.289, 8.769, 6.439], [4.272, 9.977, 6.957], [6.482, 7.708, 10.962], [10.463, 1.625, 12.405], [7.58, 3.77, 12.648], [1.027, 1.058, 5.819], [6.152, 1.98, 9.141], [3.034, 5.487, 8.005], [4.621, 2.014, 9.624], [7.544, 6.204, 6.727], [10.334, 7.871, 10.737], [8.376, 9.32, 7.968], [3.002, 9.737, 12.678], [7.853, 2.588, 13.742], [3.107, 3.1, 7.114], [0.102, 6.146, 6.949], [7.594, 2.522, 5.555], [7.888, 10.376, 5.688], [7.943, 1.204, 12.789], [9.104, 5.886, 6.42], [1.35, 9.315, 8.15], [0.231, 2.616, 13.69], [9.248, 0.36, 10.327], [0.812, 5.412, 10.862], [2.081, 4.222, 7.649], [1.308, 1.248, 7.424], [0.946, 4.78, 6.642], [2.177, 1.953, 5.041], [2.294, 3.025, 11.535], [8.712, 1.345, 7.748], [5.522, 7.82, 12.314], [7.343, 9.203, 6.688], [6.665, 4.953, 6.147], [4.299, 8.926, 12.149], [1.139, 9.95, 5.561], [1.637, 9.086, 12.158], [3.423, 6.243, 9.364], [8.544, 0.18, 8.872], [5.803, 9.532, 7.08], [6.145, 2.661, 7.618], [0.892, 7.412, 6.299], [7.179, 6.339, 8.306], [6.815, 2.869, 14.962], [1.538, 3.679, 9.096], [9.259, 0.6, 11.983], [2.012, 0.276, 8.536], [4.918, 3.121, 5.303], [2.236, 7.288, 9.724], [10.025, 1.533, 5.459], [1.784, 0.752, 10.014], [0.136, 8.425, 12.243], [3.368, 5.075, 10.49], [3.613, 2.255, 5.814], [4.854, 6.908, 9.212], [6.211, 8.192, 13.746], [2.167, 9.658, 22.11], [9.173, 7.987, 23.241], [0.434, 5.55, 21.632], [0.518, 6.313, 19.631], [9.168, 2.673, 21.038], [5.65, 2.59, 16.542], [9.182, 4.561, 22.138], [4.099, 5.495, 17.593], [5.698, 8.003, 19.562], [7.424, 6.742, 23.368], [7.432, 3.655, 20.572], [7.367, 1.1, 20.818], [5.671, 1.595, 22.815], [2.219, 9.822, 18.365], [5.754, 7.045, 17.802], [0.409, 3.64, 20.603], [0.976, 4.389, 16.037], [5.597, 1.846, 18.976], [3.914, 0.259, 22.648], [7.415, 0.259, 22.659], [5.67, 7.995, 23.234], [3.925, 8.93, 19.942], [3.932, 3.653, 20.591], [0.32, 1.764, 17.141], [2.195, 1.904, 18.953], [3.926, 9.181, 23.951], [9.228, 9.841, 18.241], [9.174, 1.591, 22.831], [0.493, 0.41, 18.816], [6.137, 7.835, 15.688], [3.956, 0.358, 18.908], [3.934, 5.554, 21.631], [3.949, 6.288, 19.598], [2.172, 1.595, 22.813], [3.898, 3.75, 16.479], [2.162, 7.088, 21.434], [7.511, 5.649, 17.738], [3.886, 1.104, 20.818], [4.268, 9.006, 16.123], [7.458, 9.011, 19.926], [2.176, 2.675, 20.985], [5.684, 4.568, 22.128], [9.172, 1.803, 19.142], [0.413, 0.257, 22.658], [5.664, 7.087, 21.428], [3.923, 6.74, 23.371], [5.971, 4.356, 17.64], [0.419, 9.177, 23.959], [3.802, 1.231, 16.988], [7.377, 0.442, 18.86], [7.413, 9.18, 23.959], [2.326, 7.086, 17.547], [2.183, 4.565, 22.129], [0.424, 6.736, 23.377], [7.448, 6.34, 19.693], [7.438, 5.551, 21.63], [2.19, 4.538, 18.187], [2.398, 7.014, 14.431], [7.488, 1.686, 17.172], [5.672, 9.66, 22.099], [2.103, 2.881, 16.988], [0.478, 8.97, 19.901], [0.457, 5.605, 17.622], [9.204, 8.076, 19.671], [5.672, 2.66, 20.969], [2.17, 7.99, 23.239], [4.61, 6.282, 15.736], [9.226, 7.11, 17.908], [0.484, 1.062, 20.793], [9.176, 7.084, 21.433], [9.167, 9.654, 22.113], [2.213, 7.933, 19.51], [2.847, 4.572, 13.858], [0.652, 9.407, 16.208], [10.468, 7.231, 13.3], [3.238, 1.613, 10.622], [3.95, 5.97, 14.048], [9.189, 4.384, 17.675], [1.66, 2.224, 14.438], [3.443, 2.736, 13.332], [3.95, 0.216, 15.421], [4.837, 6.381, 12.575], [9.427, 8.459, 16.355], [2.301, 8.346, 15.893], [9.143, 2.525, 17.35], [0.106, 6.756, 15.908], [0.844, 5.668, 14.268], [2.757, 9.837, 14.316], [5.69, 9.855, 18.41], [9.314, 2.538, 14.57], [4.61, 1.726, 14.682], [0.21, 4.169, 13.203], [7.511, 6.406, 15.945], [7.64, 9.129, 16.076]]}, "structure_after_r2SCAN": {"cell_angstrom": [10.5, 10.5, 29.0], "elements": "Si O Si O O O O Si Si Si O Si Si O O O O O Si O O O Si Si O O Si O O Si Si O Si O O O O O Si O O Si O O O O O Si Si O O O O Si Si O O O O O O Si Si O O O O Si O Si O O O Hf Hf O Hf Hf O Hf Hf O O O O O O O O O Hf Hf Hf O O O O O O O Hf Hf Hf Hf O O O O Hf O O O Hf O O Hf O O O O O Hf O O O O O Hf O O O O Hf O Hf Hf Hf Hf O O O O O Hf O O O Ga Ga O O Sn Ga O Sn Sn Ga O Sn O O O O O O O", "tags": "1111100100001101100111010101011000010011100001010010110000011100101110112221112112112111112221111212111212121111121222121121221211121111121112211111111111111111111111", "positions_angstrom": [[6.456, 6.618, 9.73], [9.759, 9.676, 12.547], [2.05, 4.299, 10.544], [3.559, 0.876, 12.152], [6.951, 0.565, 9.248], [4.228, 0.771, 5.988], [3.615, 0.023, 8.342], [0.772, 6.794, 9.906], [8.544, 1.323, 6.104], [1.654, 8.799, 6.608], [7.317, 7.693, 6.085], [6.32, 3.353, 6.14], [6.825, 3.923, 11.388], [7.153, 2.935, 10.15], [10.498, 6.438, 8.529], [5.47, 3.559, 12.195], [6.806, 5.375, 10.68], [3.289, 8.769, 6.439], [4.272, 9.977, 6.957], [6.692, 7.946, 10.688], [10.772, 1.592, 12.303], [8.081, 3.853, 12.46], [1.027, 1.058, 5.819], [6.247, 2.038, 9.143], [3.034, 5.487, 8.005], [4.748, 2.108, 9.694], [7.544, 6.204, 6.727], [10.458, 7.874, 10.766], [8.376, 9.32, 7.968], [3.208, 9.818, 12.526], [8.284, 2.714, 13.607], [3.107, 3.1, 7.114], [0.102, 6.146, 6.949], [7.594, 2.522, 5.555], [7.888, 10.376, 5.688], [8.246, 1.309, 12.728], [9.104, 5.886, 6.42], [1.35, 9.315, 8.15], [0.684, 2.587, 13.534], [9.357, 0.37, 10.272], [0.93, 5.45, 10.853], [2.081, 4.222, 7.649], [1.308, 1.248, 7.424], [0.946, 4.78, 6.642], [2.177, 1.953, 5.041], [2.504, 3.044, 11.473], [8.712, 1.345, 7.748], [5.759, 8.031, 12.04], [7.343, 9.203, 6.688], [6.665, 4.953, 6.147], [4.502, 9.079, 11.93], [1.139, 9.95, 5.561], [1.82, 9.145, 12.093], [3.489, 6.258, 9.336], [8.544, 0.18, 8.872], [5.803, 9.532, 7.08], [6.145, 2.661, 7.618], [0.892, 7.412, 6.299], [7.179, 6.339, 8.306], [7.314, 3.11, 14.816], [1.576, 3.675, 9.108], [9.498, 0.642, 11.9], [2.012, 0.276, 8.536], [4.918, 3.121, 5.303], [2.302, 7.315, 9.667], [10.025, 1.533, 5.459], [1.785, 0.764, 10.008], [0.319, 8.506, 12.212], [3.453, 5.104, 10.466], [3.613, 2.255, 5.814], [4.928, 6.891, 9.234], [6.558, 8.367, 13.404], [2.774, 9.543, 21.614], [9.78, 7.872, 22.745], [1.04, 5.435, 21.136], [1.098, 6.223, 19.184], [9.777, 2.553, 20.525], [6.176, 2.531, 16.337], [9.789, 4.446, 21.642], [4.62, 5.409, 17.137], [6.28, 7.922, 19.101], [8.03, 6.627, 22.872], [8.034, 3.539, 20.094], [7.968, 0.995, 20.317], [6.278, 1.48, 22.319], [2.819, 9.648, 17.597], [6.37, 6.993, 17.327], [1.019, 3.54, 20.09], [1.547, 4.191, 15.714], [6.129, 1.801, 18.454], [4.521, 0.144, 22.152], [8.022, 0.144, 22.163], [6.277, 7.88, 22.738], [4.462, 8.849, 19.423], [4.532, 3.539, 20.114], [0.906, 1.597, 16.661], [2.788, 1.702, 18.51], [4.532, 9.066, 23.455], [9.764, 9.807, 18.015], [9.78, 1.476, 22.335], [1.02, 0.294, 18.316], [6.631, 7.876, 15.324], [4.535, 0.241, 18.419], [4.54, 5.438, 21.135], [4.554, 6.19, 19.126], [2.779, 1.48, 22.317], [4.434, 3.673, 16.021], [2.769, 6.973, 20.938], [8.078, 5.586, 17.257], [4.513, 0.987, 20.326], [4.851, 8.963, 15.696], [8.022, 8.854, 19.5], [2.78, 2.563, 20.5], [6.29, 4.452, 21.632], [9.778, 1.775, 18.605], [1.019, 0.142, 22.162], [6.27, 6.972, 20.932], [4.53, 6.625, 22.875], [6.476, 4.328, 17.312], [1.026, 9.062, 23.463], [4.403, 1.159, 16.55], [8.024, 0.304, 18.383], [8.019, 9.065, 23.463], [2.922, 6.923, 17.096], [2.789, 4.45, 21.633], [1.03, 6.621, 22.882], [8.023, 6.19, 19.203], [8.045, 5.436, 21.134], [2.771, 4.369, 17.831], [2.825, 7.084, 14.178], [8.049, 1.518, 16.69], [6.279, 9.545, 21.603], [2.682, 2.731, 16.578], [1.151, 8.873, 19.367], [0.966, 5.36, 17.289], [9.814, 8.001, 19.151], [6.278, 2.556, 20.487], [2.776, 7.875, 22.743], [5.224, 6.201, 15.308], [9.75, 7.001, 17.433], [1.041, 0.952, 20.302], [9.783, 6.969, 20.937], [9.774, 9.539, 21.617], [2.805, 7.764, 19.022], [3.27, 4.633, 13.539], [0.892, 9.094, 15.818], [10.649, 7.383, 13.384], [3.272, 1.63, 10.475], [4.374, 6.047, 13.719], [9.68, 4.24, 17.201], [2.148, 2.207, 14.212], [3.908, 2.759, 13.126], [4.6, 0.156, 14.988], [5.076, 6.592, 12.213], [9.824, 7.933, 15.441], [2.755, 8.463, 15.703], [9.705, 2.392, 16.688], [0.584, 6.366, 15.592], [1.422, 5.579, 14.003], [3.108, 9.925, 14.171], [6.288, 9.773, 17.963], [9.77, 2.542, 14.488], [5.236, 1.663, 14.251], [0.571, 4.13, 13.035], [8.16, 6.418, 15.42], [8.216, 9.032, 15.676]]}, "run_times": ["melt and quench of 2 cells with the learned potential PET-MAD, 64 runs (166 atoms): 2,485 to 5,979 s each on 4 vCPUs (AMD EPYC, Intel Xeon).", "r²SCAN relaxation, 128 runs (166 atoms): 150 to 1,558 s each on 16 vCPUs (AMD EPYC, Intel Xeon).", "HSE06 single point, 4 runs (166 atoms): 434 to 637 s each on 16 vCPUs (AMD EPYC)."]}